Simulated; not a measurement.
{"formula": "CsK2AgS2", "space_group": "Pnnm", "property": "spin–orbit splittings at the band edges", "method": {"name": "r²SCAN with spin–orbit coupling", "program": "dft", "known_error": "In our tests on 11 semiconductors with no atom heavier than tellurium, r²SCAN's split-off energies were typically 5% under the measured ones (in Carrier and Wei, arXiv:cond-mat/0403409), while its gaps are usually too narrow, and its spin splittings have had only one test against measurement (Sakano et al., arXiv:1205.3005)."}, "notes": ["The bands, and so the gap, were made self-consistent with spin–orbit coupling, with no atom moved.", "The crystal has an inversion, which with time reversal keeps every level twofold, so no band's spins are split.", "Coordinates of k are in the reciprocal axes of the conventional cell.", "The remaining notes are on the crystal's structure and ground state.", "r²SCAN+rVV10 puts Cu's and Ag's filled d levels too high, so such a compound's gap is typically 0.6 to 1.1 eV too narrow, and can close."], "structure": {"cell": {"a": 8.02, "b": 8.209, "c": 5.698}, "sites": [["Cs", "2a", 0, 0, 0], ["K", "4g", 0.3772, 0.2507, 0], ["Ag", "2c", 0, 0.5, 0], ["S", "4g", 0.2572, 0.6334, 0]], "relaxed_in": "r²SCAN+rVV10", "starting_structure": "a calculated one from the Alexandria database"}, "values": {"r²SCAN_gap_without_the_coupling_eV": 2.76, "r²SCAN_gap_with_the_coupling_eV": 2.74, "valence_top_at": "zone-boundary point k = (0.5, 0.5, 0)", "conduction_bottom_at": "Γ", "valence_spin_splitting_meV": 0, "valence_spin_splitting_coefficient_α_eV_Å": 0, "conduction_spin_splitting_meV": 0, "conduction_spin_splitting_coefficient_α_eV_Å": 0}, "ground_state": {"method": "r²SCAN+rVV10", "program": "dft", "energy_above_hull_meV_per_atom": 0, "magnetic_order": "none"}, "notes_on_the_results": {"notes": ["Without the coupling, neither edge is a threefold level that lies clear of the other bands, so no split-off energy is given."]}, "run_times": {"this_property": ["r²SCAN single point, 2 runs (12 atoms): 14 s (24 k-points) and 44 s (120 k-points) on 4 vCPUs (Intel Xeon).", "r²SCAN single point with band energies (12 atoms, 24 k-points, bands at 55 k-points): 9 s on 16 vCPUs (Intel Xeon).", "r²SCAN single point with band energies, 3 runs (12 atoms, 24 k-points): from 17 s to 27 s (both of those: bands at 10 k-points) on 4 vCPUs (Intel Xeon), summing to 69 s.", "r²SCAN+SOC single point with band energies (12 atoms, 24 k-points, with a search for the band edges over many further k-points): 21 s on 16 vCPUs (Intel Xeon).", "Together these used 16 vCPU-minutes."]}}